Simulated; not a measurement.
{"formula": "C6H16F2N4O2", "space_group": "P1", "property": "effective masses", "method": {"name": "r²SCAN+rVV10 without spin–orbit coupling or phonons, as the bare bands' conductivity masses, averaged over each edge's carriers at 300 K", "program": "The DFT code and BoltzTraP2 26.3.1"}, "notes": ["A carrier's mass is the harmonic mean over directions.", "The distance to the next band is the least at one k-point, among the states within 0.1 eV of the edge.", "A density-of-states mass gives the effective density of states at 300 K, and can lie under the conductivity mass where a band isn't parabolic.", "Values are capped at 50 mₑ. A heavier mass is only rough, and the interpolation's noise can make it far too light.", "Coordinates of k are in the reciprocal axes of the conventional cell.", "The remaining notes are on the crystal's structure and ground state.", "In a crystal of molecules, the gap in r²SCAN+rVV10 was typically 35 to 45% narrower than by G₀W₀ in our tests."], "caution": "Some of these results are doubtful; see the notes after them.", "values": {"electron_mass_mₑ": 21, "electron_masses_by_direction_mₑ": {"at 14° from b": 8.6, "at 15° from the normal to the bc plane": "over 50", "at 8° from c": "over 50"}, "electron_density_of_states_mass_mₑ": 15, "effective_density_of_conduction_states_at_300_K_per_cm3": 1.4e+21, "conduction_bottom_at": "zone-boundary point k = (0.5, 0, 0)", "distance_to_the_next_conduction_band_eV": 0.13, "hole_mass_mₑ": 43, "hole_masses_by_direction_mₑ": {"at 10° from a": 26, "at 4° from b": "over 50", "at 10° from the normal to the ab plane": "over 50"}, "hole_density_of_states_mass_mₑ": 17, "effective_density_of_valence_states_at_300_K_per_cm3": 1.8e+21, "valence_top_at": "near k = (0.4, 0.01, −0.6)", "distance_to_the_next_valence_band_eV": 0.01}, "structure": {"cell": {"a": 5.098, "b": 8.993, "c": 10.517, "alpha": 90.94, "beta": 104.73, "gamma": 94.01}, "sites": [["C", "1a", 0, 0, 0], ["C", "1a", -0.0012, 0.0071, 0.856], ["C", "1a", 0.085, 0.6292, 0.4538], ["C", "1a", 0.1082, 0.5076, 0.2446], ["C", "1a", 0.1248, 0.5143, 0.677], ["C", "1a", 0.1849, 0.652, 0.6026], ["C", "1a", 0.2182, 0.4099, 0.0487], ["C", "1a", 0.2204, 0.5112, 0.3929], ["C", "1a", 0.3119, 0.9137, 0.1982], ["C", "1a", 0.7663, 0.094, 0.7813], ["C", "1a", 0.806, 0.1487, 0.6507], ["C", "1a", 0.8611, 0.0223, 0.5633], ["H", "1a", 0.0302, 0.1133, 0.043], ["H", "1a", 0.032, 0.0511, 0.2361], ["H", "1a", 0.0814, 0.7437, 0.6321], ["H", "1a", 0.1172, 0.6214, 0.2101], ["H", "1a", 0.112, 0.737, 0.41], ["H", "1a", 0.1937, 0.0604, 0.8485], ["H", "1a", 0.18, 0.4016, 0.4305], ["H", "1a", 0.2529, 0.9832, 0.3732], ["H", "1a", 0.3171, 0.858, 0.0107], ["H", "1a", 0.3661, 0.3502, 0.8961], ["H", "1a", 0.424, 0.3683, 0.2369], ["H", "1a", 0.4412, 0.5364, 0.4173], ["H", "1a", 0.384, 0.145, 0.5706], ["H", "1a", 0.5263, 0.2777, 0.0489], ["H", "1a", 0.5146, 0.7355, 0.7437], ["H", "1a", 0.5341, 0.7861, 0.5922], ["H", "1a", 0.5306, 0.3117, 0.6347], ["H", "1a", 0.6122, 0.8533, 0.35], ["H", "1a", 0.6042, 0.6116, 0.6457], ["H", "1a", 0.5773, 0.2525, 0.4899], ["H", "1a", 0.5675, 0.7124, 0.9728], ["H", "1a", 0.6046, 0.7733, 0.1935], ["H", "1a", 0.5736, 0.0253, 0.764], ["H", "1a", 0.7236, 0.2249, 0.2728], ["H", "1a", 0.7485, 0.1926, 0.8405], ["H", "1a", 0.8041, 0.9511, 0.0104], ["H", "1a", 0.8658, 0.5993, 0.4307], ["H", "1a", 0.8992, 0.544, 0.0142], ["H", "1a", 0.8944, 0.4652, 0.2193], ["H", "1a", 0.974, 0.2344, 0.6678], ["H", "1a", 0.9748, 0.4714, 0.874], ["H", "1a", 0.9838, 0.8941, 0.813], ["O", "1a", 0.0968, 0.0161, 0.5501], ["O", "1a", 0.3147, 0.433, 0.7224], ["O", "1a", 0.6611, 0.9299, 0.5131], ["O", "1a", 0.8843, 0.4931, 0.6874], ["N", "1a", 0.0165, 0.48, 0.974], ["N", "1a", 0.1958, 0.9926, 0.2744], ["N", "1a", 0.2198, 0.9135, 0.068], ["N", "1a", 0.2625, 0.4166, 0.179], ["N", "1a", 0.3692, 0.3285, 0.9913], ["N", "1a", 0.4803, 0.6986, 0.6461], ["N", "1a", 0.5164, 0.8314, 0.253], ["N", "1a", 0.5555, 0.2189, 0.5814], ["F", "1a", 0.4494, 0.7788, 0.8822], ["F", "1a", 0.6852, 0.2985, 0.3633], ["F", "1a", 0.6719, 0.6608, 0.0622], ["F", "1a", 0.7462, 0.17, 0.1858]], "relaxed_in": "r²SCAN+rVV10", "starting_structure": "a measured one from the Crystallography Open Database"}, "ground_state": {"method": "r²SCAN+rVV10", "program": "dft", "energy_above_hull_meV_per_atom": 102, "magnetic_order": "none"}, "notes_on_the_results": {"notes": ["The conduction band comes within 0.02 eV of its bottom at a point near k = (0.4, 0.01, −0.6) too.", "Electrons, whose edge lies at the zone-boundary point k = (0.5, 0, 0): 8.63 mₑ at 14° from b, 75 at 15° from the normal to the bc plane and 97 at 8° from c, with a harmonic mean of 21.5. Their band comes within 0.02 eV of that edge at a point near k = (0.4, 0.01, −0.6), where the gap counts as direct. Their density-of-states mass, with all bands and valleys, is 14.8 mₑ. At the edge's own wavevector, the next band lies 0.29 eV higher. Among the states within 0.1 eV of the edge, that vertical distance falls to about 0.13 eV.", "Holes, whose edge lies at a point near k = (0.4, 0.01, −0.6): 25.5 mₑ at 10° from a, 54 at 4° from b and 79 at 10° from the normal to the ab plane, with a harmonic mean of 42.7. Their density-of-states mass, with all bands and valleys, is 17.4 mₑ. At the edge's own wavevector, the next band lies 0.04 eV lower. Among the states within 0.1 eV of the edge, that vertical distance falls to about 0.01 eV.", "A check of the slopes at some points suggests that the interpolation makes the holes about 13% too heavy."], "on_the_method": {"known_error": "We have no test on crystals of molecules or on bands as narrow as its electrons' and holes', whose masses depend strongly on the functional, and whose real carriers often hop as small polarons."}}, "run_times": {"this_property": ["r²SCAN+rVV10 single point with band energies, 5 runs (60 atoms, 24 k-points): from 14 s (bands at 2 k-points) to 2.6 min (bands at 320 k-points) on 16 vCPUs (Intel Xeon), summing to 7.0 min.", "BoltzTraP2, band interpolation and Boltzmann transport (60 atoms, 10 bands, 210 irreducible k-points): 3 s on 4 vCPUs (AMD EPYC).", "Together these used 1.9 vCPU-hours."]}}